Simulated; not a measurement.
{"material": "Pn-3m SiC₂N₄(100), distorted by relaxation, on P-6m2 WN(10-10)", "what": "A dielectric film's permittivity, and the inverse capacitance of its ideal interface, calculated in r²SCAN+rVV10", "check_against_measurements": "The interface capacitance from this method failed its check against measurements, so it is only an ideal, abrupt interface's and shouldn't be taken for a real device's. On six measured capacitors it did worse than guessing, being about 60 m²/F too low for two of amorphous Al₂O₃, for which sapphire stood in, and from 7 too low to 9 too high for the others. The permittivities were far better than guessing, but also missed the bars that were set beforehand: the static one through a few crystals with soft modes, and the electronic one narrowly.", "cell": {"method": "Both lattices are from r²SCAN+rVV10 in VASP, and the electrode is strained to fit the film. This is the pair's smallest fit, whose faces needn't be those that would grow. The learned potential PET-MAD, with D3's dispersion, relaxed 32 placings and chose the endings and how the two lie. r²SCAN+rVV10 in our DFT code then relaxed the stack to 0.01 eV/Å, within any symmetry that it nearly had, and with the electrode's last 3 Å held where that potential left it. The DFT runs have no spin. It wasn't searched for unstable modes, and nothing tests whether the two would react.", "film": {"bulk_lattice_lengths_A": [6.639, 6.639, 6.639], "atoms": 56, "thickness_between_outer_atoms_A": 20.5, "plane_at_the_interface_before_relaxing": "1 N"}, "electrode": {"bulk_lattice_lengths_A": [2.845, 2.845, 2.888], "atoms": 40, "thickness_between_outer_atoms_A": 7.9, "plane_at_the_interface_before_relaxing": "5 N", "strain_in_the_plane": "+4.4% and +2.8%"}, "shortest_distance_across": "1.75 Å, from the electrode's N to the film's Si"}, "warnings": ["Some of these results are doubtful; see the notes after them."], "definitions": "The permittivity is along the film's normal. For a film of thickness t, 1/C per area is t/(ε ε₀) plus this one interface's inverse capacitance, and a capacitor's other interface adds its own. t counts from where the film would begin if all its atoms had the density of its middle, and each Å by which that plane is moved into the film adds 11.29/ε m²/F. A negative value only means that the film acts thinner than t. The added oxide thickness is the same quantity in Å of SiO₂. The electrode's imperfect screening is included. A small part of that, the Fermi level's rise within its bands, was worked out from its levels outside the program. Here t counts from 0.30 Å above the electrode's highest atom. Our DFT code's own output counts t from the input's dielectric_boundary, midway between the two sides, and lacks that small part, so it prints another value.", "with_relaxed_ions": {"method": "r²SCAN+rVV10, with electrons drawn in by a charged sheet over the film. The ions relax in its field, at 0 K, with the film free along its normal and in shear but clamped in its plane. Constant forces cancel those that the first relaxation left.", "program": "our DFT code", "no_value": "The gate changed the filling of the film's own levels by more than our limit, which is 2% of the added carriers. That says nothing of a real stack's leakage, since this functional's gaps are too narrow and the levels may belong to the film's cut faces."}, "with_frozen_ions": {"method": "r²SCAN+rVV10, on 4×4 k-points with 0.15 eV of Gaussian smearing. A charged sheet over the film draws in 3×10¹² electrons per cm², and the values come from a straight line through the potential's change in the film. The ions are frozen.", "program": "Our DFT code (PAW, 500 eV)", "known_error": "The permittivity was 5% too high on average, against 36 measured crystals. This inverse capacitance wasn't compared with measurements. A k-mesh twice as fine moved it by up to 0.3 m²/F on ten electrodes. VASP repeated it within 0.5 on five of the six stacks that had a value in both codes.", "warnings": ["Some of these results are doubtful; see the notes after them."], "errors_from_the_lines_bend_and_any_leak_alone": {"permittivity": 0.03, "inverse_capacitance_m2_per_F": 0.7}, "electronic_permittivity": 2.4, "inverse_interface_capacitance_m2_per_F": -1.6, "added_oxide_thickness_A": -0.6, "notes_on_the_results": {"warnings": ["The gate stack's results may be inaccurate because the permittivity varies by 1.3% near the middle of the film. Use a thicker film of one material."]}}, "bulk_crystal": {"method": "The dielectric response of the film's bulk crystal in r²SCAN+rVV10, along the film's normal, at 0 K and in a fixed cell", "program": "our DFT code", "known_error": "Against measurements, the electronic value was 5% too high on average (41 crystals). The static one was a median of 5% off (43), but up to 60% too high where a mode is soft, and over three times too high in rutile.", "why_null": "The crystal has an unstable mode at 0 K, and so no static permittivity.", "pressure_at_this_lattice_GPa": -0.1, "static_permittivity": null, "electronic_permittivity": 2.49}, "structure": {"about": "As relaxed above. The first 56 atoms are the film's.", "cell_in_the_plane_A": [[6.639, 0.0], [0.0, 6.639]], "symbols": "N C N Si N N C C N N Si N N C C N N Si N N C C N N Si N N C C N N Si N N C C N N Si N N C C N N Si N N C C N N Si N C N W N W N W N W N W N W N W N W N W N W N W N W N W N W N W N W N W N W N W N W N", "positions_A": "6.71 -0.09 35.90; 6.37 0.99 35.62; 6.08 2.21 35.25; 4.87 2.92 34.51; 3.38 2.28 34.18; 4.96 4.50 34.05; 2.45 1.77 33.61; 5.45 5.43 33.47; 1.53 1.25 33.05; 5.82 6.36 32.81; 0.19 0.87 32.12; 5.89 2.27 31.87; 0.76 6.91 30.62; 5.03 2.85 31.24; 1.73 6.27 30.28; 4.14 3.48 30.74; 2.71 5.69 29.88; 3.54 4.31 29.39; 2.48 3.31 28.55; 4.82 4.77 28.40; 2.04 2.35 27.97; 5.79 5.25 27.90; 1.53 1.43 27.40; 6.80 5.68 27.39; 1.12 0.08 26.49; 6.94 0.58 25.08; 2.54 5.92 26.04; 5.95 1.17 24.72; 3.04 4.89 25.66; 4.96 1.70 24.29; 3.61 3.87 25.34; 4.06 3.08 23.91; 2.67 2.62 23.08; 4.96 4.14 22.95; 2.10 1.81 22.39; 5.93 4.70 22.53; 1.44 1.09 21.68; 6.91 5.27 22.12; 1.10 -0.41 21.01; 6.80 -0.18 19.61; 2.55 5.46 20.59; 5.85 0.52 19.32; 3.04 4.41 20.23; 4.87 1.13 18.97; 3.60 3.38 19.93; 4.04 2.53 18.53; 2.62 2.02 17.78; 5.07 3.52 17.63; 1.73 1.57 17.11; 5.56 4.43 17.02; 0.77 1.16 16.47; 6.05 5.34 16.40; 0.50 6.35 15.62; 2.08 5.64 15.42; 2.62 4.51 15.53; 3.24 3.50 15.40; 4.09 1.89 6.00; 2.10 2.56 6.62; 4.76 0.56 8.24; 2.71 1.23 9.11; 4.06 1.88 10.71; 2.32 2.61 11.58; 4.78 0.57 13.10; 2.94 1.22 13.77; 1.43 0.56 6.00; 6.08 1.23 6.62; 2.10 5.88 8.24; 0.07 6.49 9.13; 1.41 0.63 10.78; 5.99 1.15 11.44; 2.32 5.96 13.19; 0.08 6.64 13.94; 5.42 5.87 6.00; 3.43 6.54 6.62; 6.08 4.55 8.24; 4.01 5.17 9.10; 5.35 5.82 10.70; 3.49 6.59 11.43; 6.13 4.54 12.91; 4.26 5.28 13.66; 2.76 4.55 6.00; 0.77 5.21 6.62; 3.43 3.22 8.24; 1.40 3.87 9.16; 2.75 4.52 10.78; 1.10 5.42 11.66; 3.52 3.17 13.25; 1.24 3.80 13.65; 0.10 3.22 6.00; 4.75 3.88 6.62; 0.77 1.89 8.24; 5.33 2.50 9.08; -0.02 3.11 10.73; 4.70 3.81 11.46; 0.73 2.02 13.05; 5.44 2.54 13.72"}, "notes_on_the_results": {"warnings": ["In the film's middle, bonds have changed by 0.01 Å rms and the spacing by −16.6%. So it is no longer quite the named crystal."]}, "run_times": ["structure search with the learned potential PET-MAD and D3 (96 atoms): 402 s on 16 vCPUs (AMD EPYC).", "r²SCAN+rVV10 relaxation of the stack in our DFT code (96 atoms): 977 s on 16 vCPUs (AMD EPYC).", "r²SCAN+rVV10 gating of the stack with frozen ions in our DFT code (96 atoms): 340 s on 16 vCPUs (AMD EPYC).", "r²SCAN+rVV10 gating of the stack with relaxed ions in our DFT code (96 atoms): 1,974 s on 32 vCPUs (AMD EPYC).", "r²SCAN+rVV10 dielectric response of the bulk crystal in our DFT code (14 atoms): 50 s on 16 vCPUs (AMD EPYC)."]}